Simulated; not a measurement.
{"formula": "InN", "space_group": "P6_3mc", "property": "a dopant's or impurity's charge states, levels and formation energy", "of": {"defect": "Mn on In's site"}, "series": ["Guests on In's site in InN (P6_3mc)", "Mn on In's site in different crystals"], "results": {"r²SCAN": {"method": {"name": "r²SCAN supercell at one k-point, searched from several starting structures in PBEsol, corrected for its size, and set against HSE06's band edges, with the energies of the states that are stable or nearly so from a larger supercell of 140 atoms at four k-points", "program": "VASP 6.6.1 for the supercells and the alignment of the band edges, and our DFT code for the host's permittivities, gap in HSE06 and competing phases, with our own scripts for the search, the relaxations and the size correction", "known_error": "As it's run here, against 45 measured levels of 3d metals on a site (19 in Si or Ge), this method was 0.21 eV off on average, or 17% of the gap (101% at worst), and mostly too high, where guessing mid-gap is 24% off. Any that it didn't find in the gap (8) count as at its edge. That missed our pass mark, since it often mistook the change from one guest to another. As it's run here, 30 levels of 3d metals were 0.19 eV from measured ones on average, or 22% of their mean depth, and mostly too high. Any that it didn't find in the gap (1) count as at its edge. For impurities of all sorts it missed our pass mark in Ge, since it lacked over a fifth of the levels and it often mistook the change from one guest to another: 29 levels were 24% of the gap off on average, and mostly too high. The tests of the method as it's run here weren't blind: the calculation, and our rules for which values count, were refined after results on those cases had been seen, though nothing was fitted to them. With earlier builds and no larger supercell, a blind test passed our mark on 28 levels of Ti to Cu, nearly all in tetrahedral semiconductors, whose depths were 0.18 eV from measured ones on average (21% of the mean depth), though both in gaps of over 3.5 eV were 0.8 eV too high. Formation energies were checked only for 8 interstitial 3d metals in Si, and were 0.43 eV (16%) from measured ones on average, and mostly too low.", "formation_energies": "They are VASP's, all lowered by 0.06 eV, which is our DFT code's difference from it on single points at a charge of +2, each with its own elements. That is because VASP's PAW files here are lighter."}, "values": {"host_band_gap_in_HSE06_eV": 0.68, "stable_charges": [2, 1], "further_charges_may_be_stable": true, "transition_levels": [{"charges": "+2/+1", "above_valence_band_eV": null, "below_conduction_band_eV": null}], "formation_energy_with_fermi_level_at_valence_band_top_eV": {"+4": 0.16, "+2": -0.84, "+1": null}, "formation_energy_with_fermi_level_in_mid_gap_eV": -0.16, "growth_for_these_energies": {"chemical_potentials_from_elements_at_0_K_eV": {"Mn": -1.12, "In": 0.0}, "in_equilibrium_with": ["elemental In", "solid MnN from the Materials Project"]}, "unpaired_electrons": {"+2": 2}}, "bader_charges": {"method": "Bader's partition of r²SCAN's density in our DFT code, on VASP's structures and spins, in units of e. They are usually much smaller than formal charges.", "by_the_cell's_charge": {"+2": {"guest": 1.68, "atom_that_it_replaces": 1.55, "nearest_neighbours": [{"element": "N", "count": 4, "mean_charge": -1.39, "in_the_perfect_crystal": -1.55}]}}}, "second_code": {"method": "Our DFT code repeated the stable states in r²SCAN as single points on VASP's structures and spins, with its own PAW files and its own energies of the elements. It then searched each for a lower electronic state, with the spin free and the atoms held. The structures, the band edges, any change in a larger supercell and any hydrogen-like estimate are taken from the first calculation, so those aren't checked.", "formation_energy_from_the_elements_in_mid_gap": {"VASP_eV": -1.22, "dft_eV": -1.28, "difference_as_percent": -5.3}, "search_by_charge": {"+2": "It found no state more than 0.05 eV lower."}}}, "HSE06": {"method": {"name": "HSE06 supercell at one k-point, with the atoms relaxed from where r²SCAN left them after a search in PBEsol, and corrected for its size, with r²SCAN's changes of energy in a larger supercell of 140 atoms at four k-points", "program": "Our DFT code, after the semilocal runs in VASP 6.6.1, with our own scripts for the search, the relaxations and the size correction", "known_error": "As it's run here, against 45 measured levels of 3d metals on a site (19 in Si or Ge), this method was 0.18 eV off on average, or 16% of the gap (101% at worst), where guessing mid-gap is 24% off. Any that it didn't find in the gap (7) count as at its edge. That missed our pass mark, since it often mistook the change from one guest to another. As it's run here, 30 levels of 3d metals were 0.18 eV from measured ones on average, or 21% of their mean depth. Any that it didn't find in the gap (5) count as at its edge. For impurities of all sorts it missed our pass mark in Ge, since it lacked over a fifth of the levels and it often mistook the change from one guest to another: 30 levels were 24% of the gap off on average, and mostly too high. The tests of the method as it's run here weren't blind: the calculation, and our rules for which values count, were refined after results on those cases had been seen, though nothing was fitted to them."}, "values": {"host_band_gap_eV": 0.68, "stable_charges": [2, 1, 0], "further_charges_may_be_stable": true, "transition_levels": [{"charges": "+2/+1", "above_valence_band_eV": 0.5, "below_conduction_band_eV": 0.18}, {"charges": "+1/0", "above_valence_band_eV": 0.63, "below_conduction_band_eV": 0.05, "doubt": "One of its states may have a widely spread carrier, so it is less sure"}]}}, "DD-RSH-CAM": {"method": {"name": "DD-RSH-CAM supercell at one k-point, with the atoms relaxed from where r²SCAN left them after a search in PBEsol, and corrected for its size, with r²SCAN's changes of energy in a larger supercell of 140 atoms at four k-points", "program": "Our DFT code, after the semilocal runs in VASP 6.6.1, with our own scripts for the search, the relaxations and the size correction", "known_error": "As it's run here, against 42 measured levels of 3d metals on a site (19 in Si or Ge), this method was 0.23 eV off on average, or 19% of the gap (89% at worst), where guessing mid-gap is 24% off. Any that it didn't find in the gap (7) count as at its edge. That missed our pass mark, since it often mistook the change from one guest to another. It gave no value for 3 more. As it's run here, 27 levels of 3d metals were 0.44 eV from measured ones on average, or 51% of their mean depth. We count that as a miss. Any that it didn't find in the gap (7) count as at its edge. It gave no value for 3 more, which may be the harder ones. For impurities of all sorts it missed our pass mark in Ge, since it lacked over a fifth of the levels and it often mistook the change from one guest to another: 30 levels were 23% of the gap off on average, and mostly too high. The tests of the method as it's run here weren't blind: the calculation, and our rules for which values count, were refined after results on those cases had been seen, though nothing was fitted to them."}, "values": {"host_band_gap_eV": 0.68, "stable_charges": [2, 1, 0], "further_charges_may_be_stable": true, "transition_levels": [{"charges": "+2/+1", "above_valence_band_eV": 0.14, "below_conduction_band_eV": 0.54}, {"charges": "+1/0", "above_valence_band_eV": 0.41, "below_conduction_band_eV": 0.27, "doubt": "One of its states may have a widely spread carrier, so it is less sure"}]}}}, "formation_energy_from_the_elements_in_mid_gap": {"about": "The guest comes from its element at 0 K, and any atom that it replaces returns to its own, so no compound limits their chemical potentials. The Fermi level is in the middle of HSE06's gap, and each method has its own lowest charge there. The elements have r²SCAN's structures and magnetic orders in each method, but for weak moments and moves worth under 0.05 eV, and any change that r²SCAN found in a larger supercell is added in each. Unless it's noted otherwise, the r²SCAN and rev-vdW-DF2 values are VASP's, shifted by our DFT code's difference from it on single points in r²SCAN. The HSE06 value comes from the same code and supercells as its levels, with no dispersion forces. The rev-vdW-DF2 value comes from single points in VASP on r²SCAN's structures and spins, at each charge within 0.5 eV of the lowest in r²SCAN. HSE06's and rev-vdW-DF2's formation energies haven't been checked against measurements. HSE06's value rests on elemental Mn, and a hybrid is poorly suited to a magnetic metal.", "r²SCAN": {"program": "VASP, shifted towards our DFT code", "charge": 2, "energy_eV": -1.28}, "HSE06": {"program": "our DFT code", "charge": 2, "energy_eV": -0.46, "by_charge_with_fermi_level_at_valence_band_top_eV": {"+2": -1.14, "+1": -0.64, "0": -0.02}}, "rev-vdW-DF2": {"program": "VASP, shifted towards our DFT code", "charge": 2, "energy_eV": -1.57}, "agreement": {"on_the_sign": "they agree", "spread_eV": 1.11, "spread_as_percent_of_the_mean_size": 101}}, "explaining_quantities": {"about": "These are for the first supercell, and the charges that came out stable, except those whose energy is only an estimate. Each functional relaxes from the last one's structure, and stops once it's predicted to gain under 8 meV more (16 in r²SCAN, after its first step), so distances may be a few hundredths of an Å off its own minimum, or still the last one's. One k-point can split bonds that should be equal, by as much as 6% for a soft centre in a narrow gap, and so a splitting of that size doesn't show a real distortion. A guest's move off its site may be false too. Orbitals are Kohn–Sham ones at the supercell's one k-point, which misses the band edges, and count from that functional's own valence-band top with no correction for the cell's charge, so they aren't transition levels. The nearest atoms needn't all be bonded.", "host_band_edges_on_r²SCAN's_structure_with_the_mean_potentials_aligned": {"r²SCAN": {"valence_band_top_eV": 0.0, "conduction_band_bottom_eV": 0.08}, "HSE06": {"valence_band_top_eV": -0.49, "conduction_band_bottom_eV": 0.19}}, "host_static_permittivity_in_HSE06_principal_values": [12.0, 12.0, 13.5], "r²SCAN": {"moments_and_shares": "within VASP's atomic spheres", "nearest_atoms_of_the_replaced_atom_Å": {"N": [2.16, 2.16, 2.16, 2.17]}, "by_charge": {"+2": {"nearest_atoms_Å": {"N": [1.82, 1.84, 1.84, 1.84]}, "guest_off_its_site_Å": 0.01, "largest_move_of_a_host_atom_Å": 0.35, "the_cell's_moment_μB": 2, "moment_on_the_guest_μB": 1.97, "highest_filled_orbital": {"eV": -0.2, "percent_on_the_guest": 2}, "lowest_empty_orbital": {"eV": 0.86, "percent_on_the_guest": 34}}}}, "HSE06": {"moments_and_shares": "Hirshfeld's and Voronoi's, in our DFT code", "nearest_atoms_of_the_replaced_atom_Å": {"N": [2.16, 2.16, 2.16, 2.17]}, "by_charge": {"+2": {"nearest_atoms_Å": {"N": [1.82, 1.84, 1.84, 1.85]}, "guest_off_its_site_Å": 0.01, "largest_move_of_a_host_atom_Å": 0.34, "the_cell's_moment_μB": 2, "moment_on_the_guest_μB": 2.21, "highest_filled_orbital": {"eV": -0.26, "percent_on_the_guest": 1}, "lowest_empty_orbital": {"eV": 1.42, "percent_on_the_guest": 23}}, "+1": {"nearest_atoms_Å": {"N": [1.9, 1.91, 1.93, 1.96]}, "guest_off_its_site_Å": 0.01, "largest_move_of_a_host_atom_Å": 0.28, "the_cell's_moment_μB": 3, "moment_on_the_guest_μB": 3.08, "highest_filled_orbital": {"eV": 0.07, "percent_on_the_guest": 22}, "lowest_empty_orbital": {"eV": 1.62, "percent_on_the_guest": 35}}, "0": {"nearest_atoms_Å": {"N": [1.97, 2.02, 2.05, 2.06]}, "guest_off_its_site_Å": 0.03, "largest_move_of_a_host_atom_Å": 0.17, "the_cell's_moment_μB": 4, "moment_on_the_guest_μB": 3.81, "highest_filled_orbital": {"eV": 0.24, "percent_on_the_guest": 21}, "lowest_empty_orbital": {"eV": 1.76, "percent_on_the_guest": 44}}}}, "DD-RSH-CAM": {"moments_and_shares": "Hirshfeld's and Voronoi's, in our DFT code", "nearest_atoms_of_the_replaced_atom_Å": {"N": [2.16, 2.16, 2.16, 2.17]}, "by_charge": {"+2": {"nearest_atoms_Å": {"N": [1.95, 1.97, 1.98, 1.98]}, "guest_off_its_site_Å": 0.01, "largest_move_of_a_host_atom_Å": 0.22, "the_cell's_moment_μB": 2, "moment_on_the_guest_μB": 3.75, "highest_filled_orbital": {"eV": -0.27, "percent_on_the_guest": 0}, "lowest_empty_orbital": {"eV": 0.97, "percent_on_the_guest": 18}}, "+1": {"nearest_atoms_Å": {"N": [1.97, 2.0, 2.0, 2.04]}, "guest_off_its_site_Å": 0.01, "largest_move_of_a_host_atom_Å": 0.2, "the_cell's_moment_μB": 3, "moment_on_the_guest_μB": 3.94, "highest_filled_orbital": {"eV": -0.2, "percent_on_the_guest": 7}, "lowest_empty_orbital": {"eV": 1.32, "percent_on_the_guest": 23}}, "0": {"nearest_atoms_Å": {"N": [2.0, 2.06, 2.09, 2.11]}, "guest_off_its_site_Å": 0.04, "largest_move_of_a_host_atom_Å": 0.13, "the_cell's_moment_μB": 4, "moment_on_the_guest_μB": 4.18, "highest_filled_orbital": {"eV": 0.0, "percent_on_the_guest": 8}, "lowest_empty_orbital": {"eV": 1.65, "percent_on_the_guest": 31}}}}}, "structure": {"host": {"relaxed_in": "r²SCAN", "relaxed_by": "our DFT code", "cell": {"a": 3.547, "c": 5.722}, "sites": [["In", "2b", "1/3", "2/3", 0], ["N", "2b", "1/3", "2/3", 0.3794]], "starting_structure": "a measured one from the Crystallography Open Database"}, "defect_in_r²SCAN": {"supercell_vectors_Å": [[10.642, 0.0, 0.0], [5.321, 9.217, 0.0], [0.0, 0.0, 11.444]], "the_16_nearest_atoms_from_the_guest_by_charge_Å": {"+2": [["N", 0.0, 0.0, 1.82], ["N", 1.51, -0.86, -0.58], ["N", 0.01, 1.74, -0.59], ["N", -1.51, -0.87, -0.59], ["In", 1.79, -1.03, 2.79], ["In", 0.0, 2.06, 2.79], ["In", -1.79, -1.03, 2.8], ["In", 0.0, 2.0, -2.86], ["In", 1.74, -1.01, -2.86], ["In", -1.74, -1.01, -2.86], ["In", -3.53, 0.04, 0.0], ["In", -1.74, -3.08, 0.0], ["In", -1.79, 3.05, 0.0], ["In", 1.81, 3.05, 0.0], ["In", 1.75, -3.08, 0.0], ["In", 3.54, 0.04, 0.0]]}}}, "notes": {"on all the methods": ["Charges from +4 to 0 were calculated, in a supercell of 72 atoms whose images lie 10.6 Å apart. There, at one mean-value k-point, away from Γ, VASP relaxed 35 defect structures with PBEsol, and then, with r²SCAN, the best at each charge that the defect held. A relaxation stops, often at its first step in the second functional, once it is predicted to gain under 4 meV more in the first or 8 meV in the second (16 after its first step), and that gain is counted. One that runs out of steps may have up to 50 meV left. The size correction (after Kumagai and Oba) uses a static permittivity of 12.0 to 13.5 by axis, from our DFT code's perturbation theory with HSE06. That permittivity may not be converged. Of the structures in PBEsol, 8 began from random distortions, at charges of +2 and +1. Where PBEsol left other forms near the best there, the lowest few were relaxed in r²SCAN too. That stage found no clearly lower state that is counted.", "Only the nearest neighbours are listed, so longer bonds may be left out.", "Every value leaves out spin–orbit coupling.", "The host was relaxed with its symmetry kept. On a coarser k-mesh that both codes took, VASP's gap with the supercell's PAW files differs from our DFT code's in HSE06 by −0.010 eV (−1.4%), and in DD-RSH-CAM by +0.002 eV (+0.3%).", "DD-RSH-CAM's share of exact exchange comes from the electronic permittivity in HSE06, since r²SCAN nearly closes the gap, and wasn't made self-consistent. Fitted to the screening in the random-phase approximation on r²SCAN's bands, its inverse range is 1.35 Å⁻¹.", "The search can still miss a lower structure. In 91 settled defects of a random sample, twelve further random starting structures at each charge that they held lowered the least energy at some Fermi level by over 0.1 eV in 11, in r²SCAN's first supercell. The median of those falls was 0.4 eV (17% of the gap), and the largest 1.9 eV. Counting unstable charges too, 27 of 424 states fell by over 0.1 eV. This record's values include no such further random structures.", "To scale any error here, 0.1 eV is 15% of this crystal's gap in HSE06. The tests and other runs of ours that the methods' notes cite mostly used earlier builds of the programs."], "on r²SCAN": ["Aligned by the mean electrostatic potential, HSE06's valence-band top lies 0.49 eV below r²SCAN's, and its conduction-band bottom 0.11 eV above r²SCAN's, whose gap is 0.08 eV with the supercell's settings. Unless it is said below, a deep level stays put while those edges move, so its depth changes by that edge's shift.", "With r²SCAN, VASP also relaxed the states that are stable or nearly so in a larger supercell, of 140 atoms whose images lie 13.6 Å apart, and corrected them likewise. That changed their energies by −0.11 eV at +2 and +0.07 eV at +1. In that cell they and the perfect crystal were last relaxed with four k-points in place of one, which by itself changed their energies by up to 0.04 eV. The results include those changes, while the structures are the first cell's. Any other charge takes the change of the nearest one that was repeated. Counting from the valence-band top, the first cell alone gave (+2/+1) not settled; (+1/0) not settled. A still larger cell might move the formation energy by up to as much again, either way.", "The level (+2/+1) isn't given: a further electron may well be held like the one before it, but this method can't show how deeply. It isn't known whether the defect can turn negative.", "At a charge of +2, with two unpaired electrons and 85% of the atoms' spin on one Mn, it has 4 N at 1.83 Å, where In had 4 N at 2.16 Å.", "By these energies the crystal can't form from N₂ at 1000 K and 1 bar (−1.03 eV for N), so the growth that needs the least of that gas is taken, whether or not it is the best.", "Where Mn has a partly filled d or f shell, its levels are less sure, since r²SCAN misplaces such a shell. At a charge of +4 a state with two unpaired electrons lay lowest in PBEsol, but had some of its charge in a band. So the one that was kept, with no unpaired electrons, may be an excited state, and that charge more stable than it seems. At a charge of 0 a state with two unpaired electrons lay lowest in PBEsol, but had some of its charge in a band. So the one that was kept, with four unpaired electrons, may be an excited state, and that charge more stable than it seems.", "These further numbers aren't settled. By r²SCAN's own states, at +4, +3, +2, +1 and 0, (+2/+1) lies 0.28 eV inside the conduction band, and (+1/0) lies 0.45 eV inside the conduction band.", "Whether a charge more negative than +1 is stable isn't known, since that turns on an energy that this method can't give.", "These numbers aren't settled, and are only for information. With the Fermi level at the valence-band top, the formation energy came out at −0.18 eV or less at a charge of +1 and 0.49 eV or less at 0. A bound isn't a run's energy, but that of the next charge with a weakly bound carrier added.", "With the Fermi level less than 0.42 eV above the valence-band top its energy is below zero, so it would form until it had pushed the Fermi level back.", "The size correction reaches 1.6 eV in the first supercell, so the energy at a charge of +4 is less sure.", "The chemical potentials rest on energies at 0 K in r²SCAN, by our DFT code, of the elements, the host and any competing phases, each relaxed within its symmetry and searched for lower magnetic states in small cells. Those phases were picked from lists of known and predicted crystals by earlier calculations and learned potentials' estimates, so one may have been missed. Unmeasured cells that seem to be only the host with a little of the guest weren't counted."], "on HSE06": ["Our DFT code then relaxed the perfect cell and six of the defect's structures in HSE06, on the same lattice. The perfect cell's atoms hardly moved. The valence-band top and the gap of 0.68 eV are HSE06's by our DFT code for the crystal's own cell, whose atoms were relaxed likewise, but on a k-mesh and with its symmetry kept. That hardly changed the gap.", "A carrier that is widely spread in r²SCAN isn't shown to be localised in the hybrid. Such an electron's level is less sure, and for interstitial 3d metals in Si has come out too shallow.", "At each structure's end our DFT code searched for a lower electronic state, with the net spin free. The atoms were held in that search, so it can miss a state that is lower only once they have moved. For the states that count it found none more than 0.03 eV lower.", "With r²SCAN, VASP also relaxed the states that are stable or nearly so in a larger supercell, of 140 atoms whose images lie 13.6 Å apart, and corrected them likewise. That changed their energies by −0.11 eV at +2 and +0.07 eV at +1. In that cell they and the perfect crystal were last relaxed with four k-points in place of one, which by itself changed their energies by up to 0.04 eV. HSE06 wasn't run in that cell, and its energies at those charges are given the same changes. Any other charge takes the change of the nearest one that was repeated.", "As the Fermi level rises through the gap, the defect's charge goes from +2 to +1, then 0. (+2/+1) lies 0.50 eV above the valence-band top and 0.18 eV below the conduction-band bottom. (+1/0) lies 0.63 eV above the valence-band top and 0.05 eV below the conduction-band bottom. No negative state was found to be stable in the gap.", "Counting from the valence-band top, the study from r²SCAN's energies, in the same gap, has (+2/+1) not settled; (+1/0) not settled. Not all of that study's levels are settled.", "At a charge of +2, with two unpaired electrons and 82% of the atoms' spin on one Mn, it has 4 N at 1.84 Å, where In had 4 N at 2.16 Å. At a charge of +1, with three unpaired electrons and 85% of the atoms' spin on one Mn, it has 4 N at 1.90 to 1.96 Å, where In had 4 N at 2.16 Å. At a charge of 0, with four unpaired electrons and 89% of the atoms' spin on one Mn, it has 4 N at 1.97 to 2.06 Å, where In had 4 N at 2.16 Å.", "The defect's own relaxation in HSE06 gained 0.09 eV at +4, 0.01 eV at +2, 0.03 eV at +1 and 0.02 eV at 0.", "At a charge of +1 the defect can capture a hole from the valence-band top, which frees 0.50 eV. The atoms then move, by 1.5 amu^½ Å in mass-weighted distance, and give 0.44 eV to phonons, so the emission peaks at 0.06 eV. Of that relaxation, 0.11 eV is the correction for the cell's size, mostly for the ions' polarisation beyond it. The motion and its forces are only those within the cell. By the forces that set off that motion, the phonons' mean energy is 54 meV, and so the Huang–Rhys factor is 8.1. That makes the band 0.36 eV wide at half its height in the cold, and 0.41 eV at 300 K. The two states' parabolas cross 0.00 eV up, which is the classical barrier to capture without light. Any error in HSE06's gap passes into these energies. Stiff modes rule the phonons' mean energy, so the Huang–Rhys factor is a lower bound. This isn't the light of a transition within Mn's own d or f shells, which wasn't calculated. By these energies so much of what the capture frees goes to phonons that it would hardly give light, so its peak and width are only for information. This hybrid's light, as it's calculated here, wasn't checked against measurement. This capture's relaxation rests on one k-point in the first supercell, and has no usable check on more. ", "Where Mn has a partly filled d or f shell, its levels are less sure, since its starting structures and spins come from semilocal functionals, and a hybrid too can misplace such a shell. No run was made at a negative charge, since the search stops where PBEsol shows no level of the defect's own for more electrons, so such a state isn't ruled out.", "The charge +1 is stable by only 0.07 eV, which is within this method's error, so it may not be stable at all."], "on DD-RSH-CAM": ["Our DFT code then relaxed the perfect cell and six of the defect's structures in DD-RSH-CAM, on the same lattice. The perfect cell's atoms hardly moved. The valence-band top and the gap of 0.68 eV are DD-RSH-CAM's by our DFT code for the crystal's own cell, whose atoms were relaxed likewise, but on a k-mesh and with its symmetry kept. That hardly changed the gap. DD-RSH-CAM's share of exact exchange falls from 100% at short range to 14% at long range, which is the inverse of the crystal's electronic permittivity, and is half way between at 0.4 Å.", "A carrier that is widely spread in r²SCAN isn't shown to be localised in the hybrid. Such an electron's level is less sure, and for interstitial 3d metals in Si has come out too shallow.", "At each structure's end our DFT code searched for a lower electronic state, with the net spin free. The atoms were held in that search, so it can miss a state that is lower only once they have moved. At a charge of +4 it found a state 0.58 eV lower, with a net moment of 0.0 μB, which isn't counted, since a carrier is in a band or a wide orbital there, which gains too much by exchange with itself in so small a cell.", "With r²SCAN, VASP also relaxed the states that are stable or nearly so in a larger supercell, of 140 atoms whose images lie 13.6 Å apart, and corrected them likewise. That changed their energies by −0.11 eV at +2 and +0.07 eV at +1. In that cell they and the perfect crystal were last relaxed with four k-points in place of one, which by itself changed their energies by up to 0.04 eV. DD-RSH-CAM wasn't run in that cell, and its energies at those charges are given the same changes. Any other charge takes the change of the nearest one that was repeated.", "As the Fermi level rises through the gap, the defect's charge goes from +2 to +1, then 0. (+2/+1) lies 0.14 eV above the valence-band top and 0.54 eV below the conduction-band bottom. (+1/0) lies 0.41 eV above the valence-band top and 0.27 eV below the conduction-band bottom. No negative state was found to be stable in the gap.", "Counting from the valence-band top, the study from r²SCAN's energies, in HSE06's gap of 0.7 eV, has (+2/+1) not settled; (+1/0) not settled. Not all of that study's levels are settled.", "At a charge of +2, with two unpaired electrons and 65% of the atoms' spin on one Mn, it has 4 N at 1.95 to 1.98 Å, where In had 4 N at 2.16 Å. At a charge of +1, with three unpaired electrons and 75% of the atoms' spin on one Mn, it has 4 N at 1.97 to 2.04 Å, where In had 4 N at 2.16 Å. At a charge of 0, with four unpaired electrons and 87% of the atoms' spin on one Mn, it has 4 N at 2.00 to 2.11 Å, where In had 4 N at 2.16 Å.", "The defect's own relaxation in DD-RSH-CAM gained 0.17 eV at +4, 0.28 eV at +2, 0.23 eV at +1 and 0.08 eV at 0.", "The following capture's numbers are only for information, and aren't settled, since a carrier has a wide orbital, which so small a cell confines. At a charge of 0 the defect can capture a hole from the valence-band top, which frees 0.41 eV. The atoms then move, by 1.4 amu^½ Å in mass-weighted distance, and give 0.25 eV to phonons, so the emission peaks at 0.16 eV. Of that relaxation, 0.08 eV is the correction for the cell's size, mostly for the ions' polarisation beyond it. The motion and its forces are only those within the cell. By the forces that set off that motion, the phonons' mean energy is 44 meV, and so the Huang–Rhys factor is 5.6. That makes the band 0.25 eV wide at half its height in the cold, and 0.30 eV at 300 K. The two states' parabolas cross 0.03 eV up, which is the classical barrier to capture without light. Any error in DD-RSH-CAM's gap passes into these energies.", "Where Mn has a partly filled d or f shell, its levels are less sure, since its starting structures and spins come from semilocal functionals, and a hybrid too can misplace such a shell. No run was made at a negative charge, since the search stops where PBEsol shows no level of the defect's own for more electrons, so such a state isn't ruled out. That near the valence-band top, and at so high a charge, (+2/+1) may not lie in the gap at all, given the error of the correction for the cell's size.", "The search can miss holes that are trapped on separate anions, and the hybrid was given a further start for them only where its notes say so, on one choice of atoms. So a state with several holes may lie lower than any here, by some tenths of an eV or more, which would move or add levels on the valence band's side."]}, "run_times": ["HSE06 single point, with a search for lower states, in our DFT code, 2 runs (72 atoms): 301 to 655 s each on 8 vCPUs (AMD EPYC).", "HSE06 relaxation, with a search for lower states, in our DFT code, 7 runs (72 atoms): 306 to 3,779 s each on 8 vCPUs (AMD EPYC, Intel Xeon).", "HSE06 band edges of the host in our DFT code (4 atoms): 7 s on 16 vCPUs (AMD EPYC).", "HSE06 relaxation of the host's own cell in our DFT code (4 atoms): 11 s on 8 vCPUs (AMD EPYC).", "DD-RSH-CAM single point, with a search for lower states, in our DFT code, 2 runs (72 atoms): 409 to 1,258 s each on 8 vCPUs (AMD EPYC, Intel Xeon).", "DD-RSH-CAM relaxation, with a search for lower states, in our DFT code, 7 runs (72 atoms): 298 to 10,579 s each on 8 vCPUs (AMD EPYC, Intel Xeon).", "DD-RSH-CAM band edges of the host in our DFT code, 2 runs (4 atoms): 10 to 19 s each on 16 vCPUs (AMD EPYC, Intel Xeon).", "DD-RSH-CAM relaxation of the host's own cell in our DFT code (4 atoms): 12 s on 8 vCPUs (AMD EPYC).", "HSE06 single point of a reference in our DFT code, 2 runs (1 to 29 atoms): 24 to 1,140 s each on 8 vCPUs (AMD EPYC).", "r²SCAN single point, with a search for lower states, in our DFT code, 2 runs (72 atoms): 78 to 189 s each on 8 vCPUs (Intel Xeon).", "r²SCAN single point of a reference in our DFT code, 2 runs (1 to 29 atoms): 5 to 81 s each on 8 vCPUs (AMD EPYC)."]}